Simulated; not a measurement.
{"series": "Competing phases: rutile TiO₂ with n times 1 Pb for Ti and 2 F for O, in the lowest arrangement found, stress-free", "what_changes": "the share", "about": "These values are gathered from the members' own records, and the series may have further members that aren't given here. A pair of members is compared in the methods that have both. The methods disagree on it if two put it in opposite orders, each by more than any stated margin, and it's otherwise too close to tell if one is within that margin. Signs are counted likewise. A percentage is null where the mean size is within the margin. Agreement between methods doesn't show that they're right.", "quantities": [{"quantity": "the anatase phase's energy over the rutile one's, in meV per formula unit", "methods_and_checks": [{"for": ["n = 0"], "about": "DFT in VASP at 0 K, in small ordered cells, from structures that the learned potential PET-MAD proposed. Each functional has its own relaxations, but for HSE06, which is on the r²SCAN+rVV10 structures. Of the checks against measurements that bear on such cells, r²SCAN+rVV10 passed none and missed 1, as the members' records say. Every method here puts undoped anatase, brookite and α-PbO₂-type TiO₂ below rutile, though all three are measured to lie above it."}, {"for": ["n = 1 in 16 formula units, Ti₁₅PbO₃₀F₂", "n = 1 in 8 formula units, Ti₇PbO₁₄F₂"], "about": "DFT in VASP at 0 K, in small ordered cells, from structures that the learned potential PET-MAD proposed. Each functional has its own relaxations, but for HSE06, which is on the r²SCAN+rVV10 structures. Of the checks against measurements that bear on such cells, r²SCAN+rVV10 passed none and missed 1, as the members' records say. A doped cell is one arrangement in one shape of cell, either of which can decide the sign of a change. Every method here puts undoped anatase, brookite and α-PbO₂-type TiO₂ below rutile, though all three are measured to lie above it."}], "members": [{"member": "n = 0", "r²SCAN+rVV10": -4.3, "PBEsol": -62.8, "LDA": -34.6, "HSE06": -91.3}, {"member": "n = 1 in 16 formula units, Ti₁₅PbO₃₀F₂", "r²SCAN+rVV10": -70.2, "PBEsol": -121.4, "LDA": -92.3, "HSE06": -170.7}, {"member": "n = 1 in 8 formula units, Ti₇PbO₁₄F₂", "r²SCAN+rVV10": -123.2, "PBEsol": -133.1, "LDA": -135.9, "HSE06": -167.3}], "agreement": {"margin": 1.5, "all methods": {"on_each_member's_sign": {"agree": 3, "disagree": 0}, "on_each_pair's_order": {"agree": 2, "disagree": 1}}, "PBEsol against r²SCAN+rVV10": {"on_each_member's_sign": {"agree": 3, "disagree": 0}, "on_each_pair's_order": {"agree": 3, "disagree": 0}, "mean_difference": -39.9, "mean_absolute_difference_as_percent_of_the_mean_size": 60.5, "mean_absolute_difference_in_changes_between_members_as_percent_of_their_mean_size": 40.9}, "LDA against r²SCAN+rVV10": {"on_each_member's_sign": {"agree": 3, "disagree": 0}, "on_each_pair's_order": {"agree": 3, "disagree": 0}, "mean_difference": -21.7, "mean_absolute_difference_as_percent_of_the_mean_size": 32.9, "mean_absolute_difference_in_changes_between_members_as_percent_of_their_mean_size": 14.8}, "HSE06 against r²SCAN+rVV10": {"on_each_member's_sign": {"agree": 3, "disagree": 0}, "on_each_pair's_order": {"agree": 2, "disagree": 1}, "mean_difference": -77.2, "mean_absolute_difference_as_percent_of_the_mean_size": 117.1, "mean_absolute_difference_in_changes_between_members_as_percent_of_their_mean_size": 47.4}}}, {"quantity": "the α-PbO₂-type phase's energy over the rutile one's, in meV per formula unit", "methods_and_checks": [{"for": ["n = 0"], "about": "DFT in VASP at 0 K, in small ordered cells, from structures that the learned potential PET-MAD proposed. Each functional has its own relaxations, but for HSE06, which is on the r²SCAN+rVV10 structures. Of the checks against measurements that bear on such cells, r²SCAN+rVV10 passed none and missed 1, as the members' records say. Every method here puts undoped anatase, brookite and α-PbO₂-type TiO₂ below rutile, though all three are measured to lie above it."}, {"for": ["n = 1 in 16 formula units, Ti₁₅PbO₃₀F₂", "n = 1 in 8 formula units, Ti₇PbO₁₄F₂"], "about": "DFT in VASP at 0 K, in small ordered cells, from structures that the learned potential PET-MAD proposed. Each functional has its own relaxations, but for HSE06, which is on the r²SCAN+rVV10 structures. Of the checks against measurements that bear on such cells, r²SCAN+rVV10 passed none and missed 1, as the members' records say. A doped cell is one arrangement in one shape of cell, either of which can decide the sign of a change. Every method here puts undoped anatase, brookite and α-PbO₂-type TiO₂ below rutile, though all three are measured to lie above it."}], "members": [{"member": "n = 0", "r²SCAN+rVV10": -26.6, "PBEsol": -22.4, "LDA": -28.5, "HSE06": -6.2}, {"member": "n = 1 in 16 formula units, Ti₁₅PbO₃₀F₂", "note": "The α-PbO₂-type cell is partly rebuilt, since its framework has 2 bonds that the ideal phase lacks.", "r²SCAN+rVV10": -36.4, "PBEsol": -25.7, "LDA": -35.3, "HSE06": -16.9}, {"member": "n = 1 in 8 formula units, Ti₇PbO₁₄F₂", "note": "The α-PbO₂-type cell is partly rebuilt, since its framework has 2 bonds that the ideal phase lacks. The functionals end in different forms of the α-PbO₂-type cell, whose framework's bonds number 50 in r²SCAN+rVV10, 47 in PBEsol and 49 in the LDA.", "r²SCAN+rVV10": -11.4, "PBEsol": 29.2, "LDA": -6.3, "HSE06": 60.1}], "agreement": {"margin": 1.5, "all methods": {"on_each_member's_sign": {"agree": 2, "disagree": 1}, "on_each_pair's_order": {"agree": 3, "disagree": 0}}, "PBEsol against r²SCAN+rVV10": {"on_each_member's_sign": {"agree": 2, "disagree": 1}, "on_each_pair's_order": {"agree": 3, "disagree": 0}, "mean_difference": 18.5, "mean_absolute_difference_as_percent_of_the_mean_size": 74.6, "mean_absolute_difference_in_changes_between_members_as_percent_of_their_mean_size": 145.6}, "LDA against r²SCAN+rVV10": {"on_each_member's_sign": {"agree": 3, "disagree": 0}, "on_each_pair's_order": {"agree": 3, "disagree": 0}, "mean_difference": 1.43, "mean_absolute_difference_as_percent_of_the_mean_size": 10.9, "mean_absolute_difference_in_changes_between_members_as_percent_of_their_mean_size": 28.0}, "HSE06 against r²SCAN+rVV10": {"on_each_member's_sign": {"agree": 2, "disagree": 1}, "on_each_pair's_order": {"agree": 3, "disagree": 0}, "mean_difference": 37.1, "mean_absolute_difference_as_percent_of_the_mean_size": 149.7, "mean_absolute_difference_in_changes_between_members_as_percent_of_their_mean_size": 208.0}}}]}